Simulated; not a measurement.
{"series": "CHC* → C2* + H* on CoSi(100)", "what_changes": "the layer that covers the face", "about": "These values are gathered from the members' own records, and the series may have further members that aren't given here. A pair of members is compared in the methods that have both. The methods disagree on it if two put it in opposite orders, each by more than any stated margin, and it's otherwise too close to tell if one is within that margin. Signs are counted likewise. A percentage is null where the mean size is within the margin. Agreement between methods doesn't show that they're right.", "quantities": [{"quantity": "the top above the reactants, in eV", "methods_and_checks": ["Plane-wave PAW DFT. rev-vdW-DF2 made the structures and vibrations, from starts that learned potentials proposed, and r²SCAN+rVV10, optB88-vdW and RPBE are single points on those structures. optB88-vdW is close kin to rev-vdW-DF2, so their agreement shows little. RPBE has no dispersion, so it binds large fragments too weakly, to the slab and to each other. A star marks what is adsorbed. Energies are electronic, with no zero-point energy unless they say so. PET-MAD ran with D3 dispersion. A covered cell keeps its whole layer, and no barrier to getting through that is counted. Against 15 barriers of small molecules on Ru, Rh, Ir and NiAl, derived from measurements (three are those of functionals that match molecular beams, one of them RPBE), the mean absolute error was 0.41 eV (46% of the mean size) in rev-vdW-DF2, 0.50 (55%) in r²SCAN+rVV10, 0.35 (39%) in optB88-vdW and 0.16 (18%) in RPBE. On average rev-vdW-DF2 put the 7 from the gas 0.56 eV (77%) too low, the 5 splittings on the surface 0.29 eV (31%) too low and the 3 recombinations 0.28 eV (22%) too high. In rev-vdW-DF2, 29 differences between them of over 0.2 eV (0.87 on average) were 58% off, and 86% had the right sign. So rev-vdW-DF2 missed our pass mark (0.2 eV and 25%, with differences under 50% off and 85% right in sign). RPBE met it. Trends between faces are barely tested. No measured case had a halogen, a precursor or a large ligand, or was on Mo or a silicide. That check is of clean faces. Among spectators only two values were checked, water's binding among O on Ru and CO's barrier to burning among O on Rh (with 0.44 of a layer, against the measured 0.5), and the mean absolute error was 0.18 eV (20% of the mean size) in rev-vdW-DF2, 0.33 (37%) in r²SCAN+rVV10, 0.18 (21%) in optB88-vdW and 0.27 (30%) in RPBE. These are too few for a pass."], "members": [{"member": "none", "rev-vdW-DF2": 0.83, "r²SCAN+rVV10": 0.72, "optB88-vdW": 1.0, "RPBE": 1.08}, {"member": "Si*, 16 in the cell, or 13.7 a nm²", "note": "Its own record lists doubts.", "rev-vdW-DF2": 1.87, "r²SCAN+rVV10": 2.03, "optB88-vdW": 1.93, "RPBE": 1.94}], "agreement": {"margin": 0.05, "all methods but RPBE": {"on_each_member's_sign": {"agree": 2, "disagree": 0}, "on_each_pair's_order": {"agree": 1, "disagree": 0}}, "all methods": {"on_each_member's_sign": {"agree": 2, "disagree": 0}, "on_each_pair's_order": {"agree": 1, "disagree": 0}}, "r²SCAN+rVV10 against rev-vdW-DF2": {"on_each_member's_sign": {"agree": 2, "disagree": 0}, "on_each_pair's_order": {"agree": 1, "disagree": 0}, "mean_difference": 0.025, "mean_absolute_difference_as_percent_of_the_mean_size": 10.0, "mean_absolute_difference_in_changes_between_members_as_percent_of_their_mean_size": 26.0}, "optB88-vdW against rev-vdW-DF2": {"on_each_member's_sign": {"agree": 2, "disagree": 0}, "on_each_pair's_order": {"agree": 1, "disagree": 0}, "mean_difference": 0.115, "mean_absolute_difference_as_percent_of_the_mean_size": 8.5, "mean_absolute_difference_in_changes_between_members_as_percent_of_their_mean_size": 10.6}, "RPBE against rev-vdW-DF2": {"on_each_member's_sign": {"agree": 2, "disagree": 0}, "on_each_pair's_order": {"agree": 1, "disagree": 0}, "mean_difference": 0.16, "mean_absolute_difference_as_percent_of_the_mean_size": 11.9, "mean_absolute_difference_in_changes_between_members_as_percent_of_their_mean_size": 17.3}}}]}